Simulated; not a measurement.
{"subject": "Segregation of Mg in place of Al to the Σ3 (112)[1-10] symmetric tilt boundary of RhAl (CsCl type)", "series": ["Guests in place of Al at the Σ3 (112)[1-10] symmetric tilt boundary of RhAl (CsCl type), in which the guest changes", "Mg in place of Al at the grain boundaries of RhAl (CsCl type), in which the boundary changes"], "method": "Plane-wave PAW r²SCAN, at a cutoff of 450 eV, with no spin–orbit coupling, zero-point energy or entropy. The periodic cell has 192 sites and one guest for every 0.87 nm² of the boundary, 9.9 Å from its images. Its size is fixed, and its second boundary, whose atoms are held, is 14.8 Å away. The learned potential PET-MAD proposed forms at the boundary from 30 starts. r²SCAN relaxed 3 of those forms, mostly the likeliest to be lowest. The perfect crystal, in a cell of 128 sites, was searched likewise. Throughout, the perfect crystal included, the guest replaces one Al atom. It may prefer another sort of site, which isn't compared here. A guest beside a vacancy wasn't tried, and a large one may lie lower there. Relaxations ran to 0.015 eV/Å, looser than the program's default, on 4 k-points with a Gaussian smearing of 0.25 eV. Each energy is a single point on 22 k-points, at a smearing of 0.15 eV, with a search for lower electronic states, extrapolated to no smearing. In those the program solves a few k-points and interpolates to the rest, which isn't its default, and the search's trials take a coarser mesh. The other cells' meshes are about as dense. The other methods are such single points on r²SCAN's lowest structures, scaled to their own volume of RhAl: PBEsol (360 eV, lengths × 0.9977) and RPBE (360 eV, lengths × 1.0142). Neighbours are an element's atoms up to 1.25 times as far as its nearest. A segregation energy is a form's energy less that of the guest's lowest form in the perfect crystal, so a negative one means that the boundary binds it. Whether the guest would dissolve or precipitate isn't tested.", "known_errors": "In our tests on 6 cases in conducting compounds, twice the area moved the lowest segregation energy by 0.03 eV on average (3% of the mean size, and at most 0.05 eV), and the change in the work of separation by 0.02 eV on average (2% of the mean size, and at most 0.03 eV). Harder searches on other potentials found a form over 0.05 eV lower, in the bulk or at the boundary, in 1 of 20 random cases, and on the faces in 1 of 20. The wider cells were of NiAl, RuAl and TiN, the searches were in those, ZrN and TaN, and neither had a silicide or an antisite.", "lab_check": "Too few measurements could be compared to pass or fail our segregation energies in conducting compounds. Against the only one, a loosely measured free energy in NiAl, r²SCAN bound the guest too strongly, by 438% of the measured size.", "clean_boundary": {"method": "r²SCAN", "crystal": "CsCl type", "sigma": 3, "disorientation_deg": 60.0, "energy_J_m2": 0.646, "excess_volume_A": 0.18, "work_of_separation_J_m2": 3.93, "roomiest_hole_radius_A": 1.9, "roomiest_hole_radius_in_the_bulk_A": 1.67, "repeat_in_coincidence_cells": 1, "found_by": "A search of 1,212 trials on interatomic potentials, ranked by the learned PET-MAD, varied the grains' slide, the boundary's number of atoms and its repeat, at the crystal's composition. r²SCAN relaxed the lowest candidates, and this is the lowest of those that ended soundly, or the simplest that ties with it."}, "in_the_perfect_crystal": [{"form": "in place of Al", "r²SCAN": {"site_without_the_guest": {"neighbours": "8 Rh at a mean 2.58 Å and 6 Al at a mean 2.98 Å", "Voronoi_volume_A3": 13.2}, "guest_to_neighbours_A": {"Rh": [2.62, 2.62, 2.62, 2.62, 2.62, 2.62, 2.62, 2.63], "Al": [2.97, 2.97, 2.97, 2.97, 2.97, 2.97]}, "guest_Voronoi_volume_A3": 13.7, "largest_move_of_the_host_A": 0.05, "guest_Bader_charge_e": 1.61}}], "at_the_boundary": [{"form": "in place of Al, on the plane (the roomiest site)", "such_places_per_nm2": 4.6, "r²SCAN": {"site_without_the_guest": {"neighbours": "8 Rh at a mean 2.64 Å and 6 Al at a mean 3.03 Å", "Voronoi_volume_A3": 14.2}, "guest_to_neighbours_A": {"Rh": [2.64, 2.64, 2.69, 2.69, 2.7, 2.7, 2.71, 2.71], "Al": [3.02, 3.02, 3.02, 3.02, 3.02, 3.03]}, "guest_Voronoi_volume_A3": 14.7, "largest_move_of_the_host_A": 0.07, "guest_Bader_charge_e": 1.61, "segregation_energy_eV": 0.08}}, {"form": "in place of Al, 1.3 Å from the plane", "such_places_per_nm2": 9.2, "r²SCAN": {"site_without_the_guest": {"neighbours": "7 Rh at a mean 2.59 Å and 6 Al at a mean 2.93 Å", "Voronoi_volume_A3": 13.7}, "guest_to_neighbours_A": {"Rh": [2.62, 2.62, 2.63, 2.64, 2.65, 2.71, 2.71], "Al": [2.67, 2.94, 2.94, 2.97, 3.0, 3.0]}, "guest_Voronoi_volume_A3": 14.4, "largest_move_of_the_host_A": 0.09, "guest_Bader_charge_e": 1.6, "segregation_energy_eV": 0.13}}, {"form": "in place of Al, 2.5 Å from the plane (the tightest site)", "such_places_per_nm2": 9.2, "r²SCAN": {"site_without_the_guest": {"neighbours": "8 Rh at a mean 2.59 Å and 6 Al at a mean 2.98 Å", "Voronoi_volume_A3": 13.3}, "guest_to_neighbours_A": {"Rh": [2.6, 2.6, 2.62, 2.63, 2.66, 2.66, 2.66, 2.68], "Al": [2.92, 2.92, 2.97, 2.97, 3.0, 3.02]}, "guest_Voronoi_volume_A3": 13.8, "largest_move_of_the_host_A": 0.07, "guest_Bader_charge_e": 1.61, "segregation_energy_eV": 0.17}}], "lowest_form": {"segregation_energy_eV": {"r²SCAN": 0.08, "PBEsol": 0.07, "RPBE": 0.06}, "agreement": "The methods agree on the sign. In r²SCAN, PBEsol and RPBE the guest prefers the bulk. They span 0.02 eV, or 25% of the largest."}, "cohesion": {"method": "The cell is parted at the weakest cut that was found for the clean boundary (others may be as weak) by 13 Å of vacuum, with a dipole correction, and relaxed. The change in the work of separation is the guest's energy on the faces less that in its lowest form at the boundary (Rice and Wang's measure), so a positive one strengthens it and a negative one embrittles it. This is ideal brittle parting, with no plasticity, and it matters only as far as the guest gathers there. r²SCAN relaxed 3 of the potential's forms on the faces.", "lab_check": "Too few measurements could be compared to pass or fail our changes to cohesion in conducting compounds. r²SCAN had the right sign for 0 of 2 guests that mechanical tests find to strengthen NiAl's boundaries, or for 2 of 2 with the guest left where the cut finds it. No other compound was checked.", "with_the_guest_in_its_lowest_form_on_or_just_under_either_face": {"form": "in place of Al, 0.3 Å beyond the outermost plane of a face that ends in Al and Rh", "r²SCAN": {"site_without_the_guest": {"neighbours": "5 Rh at a mean 2.55 Å and 3 Al at a mean 2.92 Å"}, "guest_to_neighbours_A": {"Rh": [2.69, 2.69, 2.7, 2.71, 2.79], "Al": [3.01, 3.01, 3.11]}, "largest_move_of_the_host_A": 0.11, "guest_Bader_charge_e": 1.47, "change_in_work_function_eV": -0.19, "segregation_energy_eV": -0.14}, "change_in_work_of_separation_eV_per_guest": {"r²SCAN": -0.22, "PBEsol": -0.3, "RPBE": -0.24}, "at_this_coverage": {"r²SCAN": {"J_m2": -0.04, "percent_of_the_clean_work": -1.0}}, "agreement": "The methods agree on the sign. In r²SCAN, PBEsol and RPBE it lowers the work of separation of the boundary. They span 0.08 eV, or 27% of the largest."}, "with_the_guest_left_where_that_cut_finds_it": "the same form"}, "structure": {"about": "The lowest form at the boundary, relaxed in r²SCAN, in Å, from the guest outwards. The boundary is normal to z.", "cell": [[8.425, 5.159, 0.0], [-8.425, 5.159, 0.0], [0.0, 0.0, 29.547]], "atoms": "Mg 0.00 0.00 0.00; Rh 0.00 -2.64 0.00; Rh 0.00 2.64 0.00; Rh 0.00 -0.84 2.56; Rh 0.00 -0.85 -2.56; Rh 2.14 0.90 -1.38; Rh 2.14 0.90 1.38; Rh -2.14 0.90 -1.38; Rh -2.14 0.90 1.38; Al 2.10 -1.71 1.34; Al 2.10 -1.71 -1.34; Al -2.10 -1.71 1.34; Al -2.10 -1.71 -1.34; Al 0.00 1.75 -2.47; Al 0.00 1.75 2.47; Al -4.21 0.01 0.00; Al 0.00 -3.40 2.48; Al 0.00 -3.40 -2.48; Al 4.21 0.01 0.00; Al 2.10 3.45 -1.34; Al 2.10 3.45 1.34; Al -2.11 3.45 -1.34; Al -2.11 3.45 1.34; Al 2.10 0.04 3.73; Al 2.10 0.04 -3.73; Al -2.11 0.04 -3.73; Al -2.11 0.04 3.73; Rh 4.21 -2.57 0.00; Rh -4.21 -2.57 0.00; Rh 4.21 -0.84 2.52; Rh 4.21 -0.84 -2.52; Rh -4.22 -0.84 -2.52; Rh -4.22 -0.84 2.52; Rh 0.00 4.33 -2.52; Rh 0.00 4.33 2.52; Rh 2.11 -2.54 3.78; Rh 2.11 -2.54 -3.78; Rh -2.11 -2.54 3.78; Rh -2.11 -2.54 -3.78; Rh 0.00 0.91 -4.96; Rh 0.00 0.91 4.96; Rh 2.10 2.63 -3.78; Rh 2.10 2.63 3.78; Rh -2.11 2.63 -3.78; Rh -2.11 2.63 3.78; Al 0.00 -5.15 0.00; Al 4.22 1.76 2.49; Al 4.22 1.76 -2.49; Al -4.22 1.76 -2.49; Al -4.22 1.76 2.49; Al 0.00 -1.67 4.95; Al 0.00 -1.67 -4.95; Al 0.00 3.49 -4.95; Al 0.00 3.49 4.95; Rh 6.31 0.89 1.37; Rh 6.31 0.89 -1.37; Rh -6.32 0.89 -1.37; Rh -6.32 0.89 1.37; Rh 0.00 -4.25 4.96; Rh 0.00 -4.25 -4.96; Rh 4.21 0.91 -4.96; Rh 4.21 0.91 4.96; Rh -4.21 0.91 -4.96; Rh -4.21 0.91 4.96; Rh 2.10 -0.80 6.18; Rh 2.10 -0.80 -6.18; Rh -2.11 -0.80 6.18; Rh -2.11 -0.80 -6.18; Al 4.21 -1.67 4.95; Al 4.21 -1.67 -4.95; Al -4.22 -1.67 4.95; Al -4.22 -1.67 -4.95; Al 2.10 1.77 -6.18; Al 2.10 1.77 6.18; Al -2.11 1.77 -6.18; Al -2.11 1.77 6.18; Al 6.32 0.04 3.73; Al 6.32 0.04 -3.73; Al -6.32 0.04 3.73; Al -6.32 0.04 -3.73; Al 2.10 -3.39 6.18; Al 2.10 -3.39 -6.18; Al -2.11 -3.39 6.18; Al -2.11 -3.39 -6.18; Al 0.00 0.06 -7.39; Al 0.00 0.06 7.39; Rh 0.00 -2.52 7.39; Rh 0.00 -2.52 -7.39; Rh 0.00 2.64 -7.39; Rh 0.00 2.64 7.39; Al 4.21 0.06 -7.39; Al 4.21 0.06 7.39; Al -4.22 0.06 7.39; Al -4.22 0.06 -7.39; Rh 4.21 -2.52 7.39; Rh 4.21 -2.52 -7.39; Rh 6.31 -0.80 6.18; Rh 6.31 -0.80 -6.18; Rh -4.22 -2.52 7.39; Rh -4.22 -2.52 -7.39; Rh -6.32 -0.80 6.18; Rh -6.32 -0.80 -6.18; Rh 2.10 0.92 -8.60; Rh 2.10 0.92 8.60; Rh -2.11 0.92 8.60; Rh -2.11 0.92 -8.60; Al 0.00 -5.10 7.39; Al 0.00 -5.10 -7.39; Al 2.10 -1.65 8.60; Al 2.10 -1.65 -8.60; Al -2.11 -1.65 8.60; Al -2.11 -1.65 -8.60; Al 2.10 3.51 -8.60; Al 2.10 3.51 8.60; Al -2.11 3.51 8.60; Al -2.11 3.51 -8.60; Rh -0.01 -0.79 9.82; Rh -0.01 -0.79 -9.82; Al -0.01 1.79 9.83; Al -0.01 1.79 -9.83; Al -0.01 -3.37 9.83; Al -0.01 -3.37 -9.83; Rh 6.31 0.92 -8.60; Rh 6.31 0.92 8.60; Rh 4.21 -0.79 9.82; Rh 4.21 -0.79 -9.82; Rh -6.32 0.92 8.60; Rh -6.32 0.92 -8.60; Rh -4.22 -0.79 9.82; Rh -4.22 -0.79 -9.82; Rh -0.01 4.37 -9.82; Rh -0.01 4.37 9.82; Al 4.21 1.79 9.83; Al 4.21 1.79 -9.83; Al -4.22 1.79 9.83; Al -4.22 1.79 -9.83; Al 2.10 0.08 11.05; Al 2.10 0.08 -11.05; Al -2.11 0.08 11.05; Al -2.11 0.08 -11.05; Rh 2.10 -2.51 11.00; Rh 2.10 -2.51 -11.00; Rh -2.11 -2.51 11.00; Rh -2.11 -2.51 -11.00; Rh 2.10 2.65 11.00; Rh 2.10 2.65 -11.00; Rh -2.11 2.65 11.00; Rh -2.11 2.65 -11.00; Rh -0.01 0.96 12.26; Rh -0.01 0.96 -12.26; Al -0.01 -1.64 12.29; Al -0.01 -1.64 -12.29; Al 6.31 0.08 11.05; Al 6.31 0.08 -11.05; Al -6.32 0.08 11.05; Al -6.32 0.08 -11.05; Al -0.01 3.52 -12.29; Al -0.01 3.52 12.29; Rh -0.01 -4.20 12.26; Rh -0.01 -4.20 -12.26; Rh 4.21 0.96 12.26; Rh 4.21 0.95 -12.26; Rh -4.22 0.96 12.26; Rh -4.22 0.95 -12.26; Al 4.21 -1.64 12.29; Al 4.21 -1.64 -12.29; Al -4.22 -1.64 12.29; Al -4.22 -1.64 -12.29; Rh 2.10 -0.77 13.40; Rh 2.10 -0.77 -13.40; Rh -2.11 -0.77 13.40; Rh -2.11 -0.77 -13.40; Al 2.10 1.83 13.43; Al 2.10 1.83 -13.43; Al -2.11 1.83 13.43; Al -2.11 1.83 -13.43; Al 2.10 -3.33 13.43; Al 2.10 -3.33 -13.43; Al -2.11 -3.33 13.43; Al -2.11 -3.33 -13.43; Al -0.01 0.11 14.77; Rh 6.31 -0.77 13.40; Rh 6.31 -0.77 -13.40; Rh -6.33 -0.77 13.40; Rh -6.33 -0.77 -13.40; Rh -0.01 -2.47 14.77; Rh -0.01 2.69 14.77; Al 4.21 0.11 14.77; Al -4.22 0.11 14.77; Rh 4.21 -2.47 14.77; Rh -4.22 -2.47 14.77; Al -0.01 -5.05 14.77"}, "run_times": ["relaxations with the learned potential PET-MAD, which propose the guest's sites, 3 runs (128 to 192 atoms): 48 to 169 s each on 16 vCPUs (AMD EPYC).", "r²SCAN relaxation, 7 runs (128 to 192 atoms): 104 to 401 s each on 8 vCPUs (AMD EPYC, AMD EPYC 9755, Intel Xeon).", "r²SCAN single point, with a search for lower electronic states, in the DFT code (128 atoms): 32 s on one H100.", "r²SCAN single point, with a search for lower electronic states, in the DFT code, 5 runs (128 to 192 atoms): 302 to 1,584 s each on 16 vCPUs (AMD EPYC, AMD EPYC 9755, Intel Xeon).", "PBEsol stresses of the perfect crystal, for its lattice, in the DFT code (2 atoms): 10 s on 16 vCPUs (AMD EPYC).", "PBEsol single point, with a search for lower electronic states, in the DFT code, 2 runs (128 to 192 atoms): 100 to 363 s each on 16 vCPUs (AMD EPYC).", "PBEsol single point, with a search for lower electronic states, in the DFT code, 4 runs (128 to 192 atoms): 21 to 29 s each on one H100.", "RPBE stresses of the perfect crystal, for its lattice, in the DFT code (2 atoms): 8 s on 16 vCPUs (AMD EPYC).", "RPBE single point, with a search for lower electronic states, in the DFT code, 2 runs (128 to 192 atoms): 118 to 473 s each on 16 vCPUs (AMD EPYC, Intel Xeon).", "RPBE single point, with a search for lower electronic states, in the DFT code, 2 runs (128 to 192 atoms): 17 to 28 s each on one H200.", "r²SCAN single point, with a search for lower electronic states, in the DFT code, 2 runs (192 atoms): 46 to 66 s each on one H200.", "r²SCAN relaxation (192 atoms): 16 s on one H100.", "r²SCAN relaxation, 4 runs (192 atoms): 185 to 457 s each on 16 vCPUs (AMD EPYC, Intel Xeon).", "RPBE single point, with a search for lower electronic states, in the DFT code, 2 runs (192 atoms): 38 to 39 s each on one H100."]}